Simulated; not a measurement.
{"formula": "ScCoBN", "space_group": "P4/nmm", "property": "optical response and colour of a metal", "method": {"name": "r²SCAN", "program": "dft", "known_error": "In our tests on 21 metals, its reflectance near 633 nm missed the measured one by 4 percentage points in the median, but by 19 to 28 in copper, TiN and AuAl₂, and in an earlier test by 38 in VN."}, "notes": ["The spectrum is that of independent particles, without local fields or spin–orbit coupling. The free electrons' damping isn't calculated, but taken as 0.1 eV. The transitions between bands are smeared by 0.1 eV, and their lifetimes, which would smooth peaks and dips, are left out.", "A reflectance is a flat surface's at normal incidence, and the colour is that of its mirror reflection in daylight. They and ε are means over polarisations. The film is free-standing and has that mean ε, and the sunlight is AM1.5G. The sphere is far smaller than the wavelength, and a value for a range is a mean over photon energy.", "These are the figures of the magnetic order that is given, and can change much with that order. The plasma energy and colour can be far off if the moments are false.", "The lowest plasmon is taken as the first energy at which ε₁ rises through zero with an ε₂ under 2, or under 5 if that zero is sharp. The strongest peak of energy loss can lie far higher. Over 8 eV ε₁ often grazes zero, so the plasmon can be many eV wide, and another zero could have counted. Its energy hasn't been tested against measurement."], "caution": "The crystal's structure or ground state is in some doubt; see the notes after the results.", "values": {"unscreened_plasma_energy_of_free_electrons_eV": 3.19, "least_unscreened_plasma_energy_over_polarisations_eV": 2.95, "polarisation_of_plasmon_and_onset": "across c", "lowest_plasmon_eV": 11.34, "interband_onset_eV": null, "reflectance_percent": {"450 nm": 41, "550 nm": 41, "633 nm": 43, "650 nm": 43}, "permittivity_at_633_nm": {"ε1": 3.7, "ε2": 14}, "interband_ε2": {"0.5 eV": 13, "0.75 eV": 19, "1 eV": 27, "1.25 eV": 20, "1.5 eV": 20, "2 eV": 14, "3 eV": 11, "5 eV": 9.2}, "colour_CIELAB": {"L*": 71, "a*": 2, "b*": 0, "C*": 2}, "sunlight_absorbed_by_an_opaque_piece_percent": 52, "daylight_through_a_10_nm_film_percent": 34, "width_of_hyperbolic_range_eV": 0.0, "absorption_of_a_small_sphere_in_water_um2_per_um3": {"400 to 700 nm": 17, "700 to 1350 nm": 6.1}, "mean_interband_ε2_from_800_to_2500_nm": 21}, "structure": {"origin_choice": 2, "cell": {"a": 3.305, "c": 7.265}, "sites": [["Sc", "2c", 0.25, 0.25, 0.3419], ["Co", "2a", 0.75, 0.25, 0], ["B", "2c", 0.25, 0.25, 0.8409], ["N", "2c", 0.25, 0.25, 0.6366]], "relaxed_in": "r²SCAN", "starting_structure": "a calculated one from the Alexandria database"}, "ground_state": {"method": "r²SCAN", "program": "dft", "energy_above_hull_meV_per_atom": 75, "magnetic_order": "ferromagnetic", "kind_of_order_is_decided_in_this_method": false}, "notes_on_the_results": {"notes": ["The free electrons' plasma energy is 3.19 eV (3.3 across c and 2.9 along c). The plasmon is given for light polarised across c, where the crystal conducts best. That polarisation's ε₁ first rises through zero at 0.53 eV, but with an ε₂ of 25 that is too damped to count as a plasmon. The lowest zero that is sharp, or has little loss, is the plasmon at 11.34 eV.", "Up to 8 eV, the mean ε₂ of the transitions between bands has local peaks of 27 at 1.0 eV and 9.6 at 4.9 eV. For light polarised across c, the ε₂ of the transitions between bands is already over 1 at 0.3 eV, the lowest energy that is looked at, so no onset is given. A clear window, in which it stays under 1 just above the plasmon, is looked for only where the plasmon lies under 5 eV.", "At 633 nm, depending on the polarisation, it reflects 40% across c and 49% along c, a contrast of 9 points.", "The absorption of a small sphere of it in water has no strong, clear peak between 0.5 and 5 eV, but rises to 50 μm² per μm³ by 5 eV. The sphere's plasmon needs ε₁ near −3.5 and a small ε₂.", "From 2.82 eV to 4.94 eV, ε₁ is negative for one polarisation and positive for another, and that is the widest of several such stretches. But to count as hyperbolic it has to be larger in size than ε₂ in both, and no such range is 0.05 eV wide. Within that stretch it comes nearest at 3.52 eV, where ε is 5.2 + 7.3i across c and −3.8 + 11i along c.", "The remaining notes are on the crystal's structure and ground state.", "The magnetic order is undecided, since the lowest states are too close to rank with confidence. DFT often gives a metal weak moments that the real one lacks, so this one's may not be real."]}, "run_times": {"this_property": ["r²SCAN single point with independent-particle optics (8 atoms, 1,152 k-points, 86 bands, k·p interpolation between the k-points, spin-polarised): 2.1 min on 4 vCPUs (AMD EPYC)."]}}